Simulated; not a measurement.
{"formula": "CaPd3Pt2", "space_group": "P6/mmm", "property": "plasma frequency and Fermi velocity", "method": {"name": "r²SCAN", "program": "The DFT code and BoltzTraP2 26.3.1", "known_error": "In our tests on 28 metals, its plasma frequencies missed the measured ones by 13% in the median and were mostly too high, most of all in the magnets Fe and FeSn, at 1.7 and 2.6 times the measured."}, "notes": ["BoltzTraP2 interpolated the bands from 1024 irreducible k-points. The sums over the Fermi surface are at 300 K, without spin–orbit coupling. The plasma frequency is Drude's, unscreened. All electrons are taken to have one mean free path λ, which isn't calculated. Correlations that make electrons heavier are left out."], "structure": {"cell": {"a": 5.328, "c": 4.39}, "sites": [["Ca", "1a", 0, 0, 0], ["Pd", "3g", 0.5, 0, 0.5], ["Pt", "2c", "1/3", "2/3", 0]], "relaxed_in": "r²SCAN", "starting_structure": "a calculated one from the Alexandria database"}, "values": {"plasma_frequency_eV": 5.11, "rms_fermi_velocity_1e5_m_per_s": 4.81, "resistivity_times_mean_free_path_1e-16_ohm_m2": 9.69, "lowest_plasma_frequency_eV": 4.22, "highest_plasma_frequency_eV": 6.54, "resistivity_times_mean_free_path_along_best_axis_1e-16_ohm_m2": 6.13, "resistivity_times_mean_free_path_along_worst_axis_1e-16_ohm_m2": 13.7}, "ground_state": {"method": "r²SCAN", "program": "dft", "energy_above_hull_meV_per_atom": 100, "magnetic_order": "none"}, "notes_on_the_results": {"notes": ["The plasma frequency is 4.22 eV in the ab plane and 6.54 along c, with a root mean square of 5.11. On their own k-mesh, these sums have 0.78 states per eV and atom at the Fermi level.", "The resistivity times λ is 13.7 × 10⁻¹⁶ Ω m² in the ab plane and 6.13 along c, with a harmonic mean of 9.69."]}, "run_times": {"this_property": ["r²SCAN single point with band energies, 5 runs (6 atoms, 576 k-points): from 16 s (bands at 72 k-points) to 47 s (bands at 320 k-points) on 4 vCPUs (Intel Xeon), summing to 2.7 min.", "r²SCAN single point with band energies, 2 runs (6 atoms, 576 k-points): 10 s (bands at 1,024 k-points) and 11 s (bands at 363 k-points) on 16 vCPUs.", "BoltzTraP2, band interpolation and Boltzmann transport, 4 runs (6 atoms, 5 bands): from 6 s (72 irreducible k-points) to 15 s (1,024 irreducible k-points) on 4 vCPUs (Intel Xeon), summing to 37 s.", "Together these used 19 vCPU-minutes."]}}